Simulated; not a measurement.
{"formula": "Ti2V2W3", "space_group": "R-3m", "property": "plasma frequency and Fermi velocity", "method": {"name": "r²SCAN", "program": "The DFT code and BoltzTraP2 26.3.1", "known_error": "In our tests on 28 metals, its plasma frequencies missed the measured ones by 13% in the median and were mostly too high, most of all in the magnets Fe and FeSn, at 1.7 and 2.6 times the measured."}, "notes": ["BoltzTraP2 interpolated the bands from 1513 irreducible k-points. The sums over the Fermi surface are at 300 K, without spin–orbit coupling. The plasma frequency is Drude's, unscreened. All electrons are taken to have one mean free path λ, which isn't calculated. Correlations that make electrons heavier are left out.", "These are the figures of the magnetic order that is given, and can change much with that order.", "The remaining notes are on the crystal's structure and ground state.", "r²SCAN can give a metal moments that are too large, or that the real one lacks, and can choose the wrong order."], "values": {"plasma_frequency_eV": 4.55, "rms_fermi_velocity_1e5_m_per_s": 3.82, "resistivity_times_mean_free_path_1e-16_ohm_m2": 10.1, "lowest_plasma_frequency_eV": 4.36, "highest_plasma_frequency_eV": 4.64, "resistivity_times_mean_free_path_along_best_axis_1e-16_ohm_m2": 9.74, "resistivity_times_mean_free_path_along_worst_axis_1e-16_ohm_m2": 10.9, "spin_polarisation_of_current_percent": 17}, "structure": {"cell": {"a": 4.418, "c": 19.139}, "sites": [["Ti", "6c", 0, 0, 0.4252], ["V", "6c", 0, 0, 0.2866], ["W", "3a", 0, 0, 0], ["W", "6c", 0, 0, 0.1451]], "relaxed_in": "r²SCAN", "starting_structure": "a calculated one from the Alexandria database"}, "ground_state": {"method": "r²SCAN", "program": "dft", "energy_above_hull_meV_per_atom": 22, "magnetic_order": "ferromagnetic"}, "notes_on_the_results": {"notes": ["The plasma frequency is 4.64 eV in the ab plane and 4.36 along c, with a root mean square of 4.55.", "The resistivity times λ is 9.74 × 10⁻¹⁶ Ω m² in the ab plane and 10.9 along c, with a harmonic mean of 10.1.", "The mean plasma frequency is 3.48 eV for the majority spin and 2.94 eV for the minority spin, which add in squares. In these sums the two spins have 0.26 and 0.58 states per eV and atom, with root-mean-square velocities of 5.27 and 2.96 × 10⁵ m/s. With one relaxation time, the current's spin polarisation is 17%, in favour of the majority spin."]}, "run_times": {"this_property": ["r²SCAN single point with band energies, 8 runs (7 atoms, 864 k-points, spin-polarised): from 10 s to 22 s (both of those: bands at 320 k-points) on 16 vCPUs (AMD EPYC), summing to 2.2 min.", "BoltzTraP2, band interpolation and Boltzmann transport, 4 runs (7 atoms): from 7 s (12 bands, 98 irreducible k-points) to 24 s (14 bands, 1,513 irreducible k-points) on 4 vCPUs (AMD EPYC), summing to 51 s.", "Together these used 39 vCPU-minutes."]}}